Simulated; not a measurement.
{"formula": "La4AsTe2Se", "space_group": "P2/m", "property": "Bader charges", "method": {"name": "r²SCAN+rVV10, with Bader's analysis of the density", "program": "our DFT code", "known_error": "In our tests on over 100 crystals, our DFT code's and VASP's mean charges of an element differed by 0.01 e in the median, and by about 0.3 e at most, in perchlorates, where our DFT code's match a calculation with all the electrons."}, "notes": ["A Bader charge is not an oxidation state: in a salt it's usually smaller, and in an alloy it also counts how the atoms share the space.", "Our own script averages the atoms' charges, and gives any maximum of the density on a bond between two like atoms of a non-metal or metalloid to those atoms.", "Electrons between the atoms, as in an electride, count as an atom's unless the density has a maximum there.", "The values leave out spin–orbit coupling."], "values": {"mean_charges_e": {"La": 1.54, "As": -1.87, "Te": -1.38, "Se": -1.54}, "mean_basin_volumes_Å3": {"La": 24.1, "As": 35.2, "Te": 42.4, "Se": 33.5}}, "structure": {"cell": {"a": 7.647, "b": 4.412, "c": 7.826, "beta": 108.92}, "sites": [["La", "2m", 0.2549, 0, 0.7769], ["La", "2n", 0.2367, 0.5, 0.2219], ["As", "1a", 0, 0, 0], ["Te", "1f", 0, 0.5, 0.5], ["Te", "1g", 0.5, 0, 0.5], ["Se", "1e", 0.5, 0.5, 0]], "relaxed_in": "r²SCAN+rVV10", "starting_structure": "a calculated one from the Alexandria database"}, "ground_state": {"method": "r²SCAN+rVV10", "program": "our DFT code", "energy_above_hull_meV_per_atom": 0, "magnetic_order": "none"}, "run_times": {"this_property": ["Our DFT code, r²SCAN+rVV10 single point with Bader charges (8 atoms, 378 k-points): 20 s on 16 vCPUs (AMD EPYC)."]}}